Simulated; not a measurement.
{"formula": "V2FeNiIr2Al2", "space_group": "P-4m2", "property": "Bader charges", "method": {"name": "r²SCAN, with Bader's analysis of the density", "program": "our DFT code", "known_error": "In our tests on over 100 crystals, our DFT code's and VASP's mean charges of an element differed by 0.01 e in the median, and by about 0.3 e at most, in perchlorates, where our DFT code's match a calculation with all the electrons."}, "notes": ["Sites are numbered by element in the order of the structure's list, and are given only where an element's atoms differ by 0.05 e or more.", "A range is over the atoms of one site, which the magnetic order or its distortion makes unlike.", "A Bader charge is not an oxidation state: in a salt it's usually smaller, and in an alloy it also counts how the atoms share the space.", "Our own script averages the atoms' charges, and gives any maximum of the density on a bond between two like atoms of a non-metal or metalloid to those atoms.", "Electrons between the atoms, as in an electride, count as an atom's unless the density has a maximum there.", "The values leave out spin–orbit coupling.", "The remaining notes are on the crystal's structure and ground state.", "r²SCAN puts the magnetic metals Cr, Fe and Co too low in energy beside many of their compounds, so one that has been made can seem unstable, most of all where that element is among its competing phases.", "r²SCAN can give a metal moments that are too large, or that the real one lacks, and can choose the wrong order."], "caution": "The crystal's structure or ground state is in some doubt; see the notes after the results.", "structure": {"cell": {"a": 4.155, "c": 6.032}, "sites": [["V", "2g", 0, 0.5, 0.2406], ["Fe", "1a", 0, 0, 0], ["Ni", "1c", 0.5, 0.5, 0.5], ["Ir", "1b", 0.5, 0.5, 0], ["Ir", "1d", 0, 0, 0.5], ["Al", "2g", 0, 0.5, 0.7451]], "relaxed_in": "r²SCAN", "starting_structure": "a calculated one from the Open Quantum Materials Database"}, "values": {"mean_charges_e": {"V": 1.18, "Fe": -0.32, "Ni": -0.58, "Ir": -2.76, "Al": 2.03}, "charges_of_unlike_sites_e": {"Ir1": -2.75, "Ir2": {"from": -2.8, "to": -2.73}}, "mean_basin_volumes_Å3": {"V": 9.2, "Fe": 12.9, "Ni": 13.5, "Ir": 24.5, "Al": 5.2}}, "ground_state": {"method": "r²SCAN", "program": "our DFT code", "energy_above_hull_meV_per_atom": 72, "magnetic_order": "ferrimagnetic"}, "notes_on_the_results": {"notes": ["The remaining notes are on the crystal's structure and ground state.", "In its magnetic order, a distortion shifts atoms by up to 0.01 Å, which is averaged out in the structure that is given."]}, "run_times": {"this_property": ["Our DFT code, r²SCAN single point with Bader charges (16 atoms, 400 k-points, spin-polarised): 83 s on 16 vCPUs (Intel Xeon)."]}}